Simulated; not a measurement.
{"formula": "La6AmO12", "space_group": "R-3", "property": "Bader charges", "method": {"name": "r²SCAN, with Bader's analysis of the density", "program": "our DFT code", "known_error": "In our tests on over 100 crystals, our DFT code's and VASP's mean charges of an element differed by 0.01 e in the median, and by about 0.3 e at most, in perchlorates, where our DFT code's match a calculation with all the electrons."}, "notes": ["Sites are numbered by element in the order of the structure's list, and are given only where an element's atoms differ by 0.05 e or more.", "A Bader charge is not an oxidation state: in a salt it's usually smaller, and in an alloy it also counts how the atoms share the space.", "Our own script averages the atoms' charges, and gives any maximum of the density on a bond between two like atoms of a non-metal or metalloid to those atoms.", "The values leave out spin–orbit coupling.", "The remaining notes are on the crystal's structure and ground state.", "Nearly all the compounds of Am from which the hull is built are copies of like elements' compounds, so a missing competing phase is likelier than usual.", "A partly filled 5f shell has several states in r²SCAN, and a calculation can end in one that is up to 0.1 eV per atom above the lowest, with another gap and another ranking of the magnetic orders. In our tests against measurement, r²SCAN bound trivalent americium too weakly, by about 0.8 eV for each Am atom, and tetravalent by 0.4. So it can make americium divalent where it really isn't.", "r²SCAN puts the filled 5f levels of americium too high and the empty ones too low, so the real gap may be much wider than r²SCAN's, as it was by 1.5 to 2 eV in our tests of three dioxides.", "r²SCAN can choose the wrong magnetic order, or give one to a crystal that really has none."], "caution": "The crystal's structure or ground state is in some doubt; see the notes after the results.", "values": {"mean_charges_e": {"La": 2.14, "Am": 2.51, "O": -1.28}, "charges_of_unlike_sites_e": {"O1": -1.37, "O2": -1.18}, "mean_basin_volumes_Å3": {"La": 19.0, "Am": 14.3, "O": 15.5}}, "structure": {"cell": {"a": 10.436, "c": 10.015}, "sites": [["La", "18f", 0.0447, 0.254, 0.6465], ["Am", "3a", 0, 0, 0], ["O", "18f", 0.0359, 0.2264, 0.4035], ["O", "18f", 0.0423, 0.1893, 0.8933]], "relaxed_in": "r²SCAN", "starting_structure": "a guess, made by putting other elements into another crystal's structure, with its cell estimated from like compounds, by learned potentials and a fit to DFT's volumes"}, "ground_state": {"method": "r²SCAN", "program": "our DFT code", "energy_above_hull_meV_per_atom": 0, "magnetic_order": "antiferromagnetic", "kind_of_order_is_decided_in_this_method": false}, "notes_on_the_results": {"notes": ["The remaining notes are on the crystal's structure and ground state.", "The ground state's moments on americium are the spins alone, without the orbital moments that spin–orbit coupling brings. The real moments on americium, and their order, may be quite different, or they may vanish.", "The magnetic order is undecided, since the lowest states are too close to rank with confidence.", "The gap depends on the order: in r²SCAN and on the same k-points, another state, with a net moment of 3.0 μB per formula unit, has a gap that is 0.08 eV narrower.", "The ground state's band edges weren't searched for again with spin–orbit coupling, so its gap with that may be too wide."]}, "run_times": {"this_property": ["Our DFT code, r²SCAN single point with Bader charges (38 atoms, 72 k-points, spin-polarised): 71 s on 16 vCPUs (Intel Xeon)."]}}